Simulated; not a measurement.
{"reaction": "[Ta(O₂)(OH)₄(H₂O)]⁻ + H₂O₂ ⇌ [Ta(O₂)₂(OH)₂(H₂O)]⁻ + 2 H₂O", "what": "Exchange of hydroxide, oxide or water for H₂O₂, to give Ta(V) with 2 × peroxide, at a net charge of −1", "ligand": {"name": "peroxide", "as_a_neutral_molecule": "H₂O₂", "SMILES_without_its_movable_protons,_and_with_its_donors_numbered": "[O-:1][O-:2]"}, "about": "An equilibrium in water at 25 °C and infinite dilution, of the sort that decides what wet etches, cleans and polishes dissolve and keep in solution. A complex here has one central atom, and is given in its lowest form found, with whatever number of bound waters that has. Ions and ligands are crossed to fill series, so many of these species would really precipitate, polymerise or react further, or form too slowly to be seen, and none of that is considered.", "series": ["Exchange of hydroxide, oxide or water for H₂O₂, to give M(V) with 2 × peroxide, at a net charge of −1", "Exchange of hydroxide, oxide or water for L, with a charge of 0, to give Ta(V) with 2 × L, at a net charge of −1", "Exchange of hydroxide, oxide or water for H₂O₂, to give Ta(V) with n × peroxide, at a net charge of −1", "Exchange of hydroxide, oxide or water for H₂O₂, to give Ta(V) with 2 × peroxide, at a net charge of q"], "method": {"solvent": "There are two models of the water, both inside a continuum. The fuller one gives each solute 12 explicit outer waters, beyond any that are bound to its centre. The other has no outer waters. The continuum has no hydrogen bonds, and hydrates small or highly charged ions too weakly, so without outer waters a reaction that neutralises charge is often too favourable by many powers of ten.", "structures": "The learned potential OrbMol-v2, with a cheap continuum and corrections from DFT, searched the number of bound waters, the donors, the protons' places, the shape and the conformation. The lowest forms were then relaxed in B3LYP-D4 by PySCF, in C-PCM water with SMD's radii, with def2-SVP on H to F, def2-TZVP on heavier atoms (less the main groups' f functions), and diffuse functions on N, chalcogens and halogens. They were ranked by their free energy in ωB97M-V, the main method, less 8 kJ/mol for each bound water, which is our estimate of its gain from outer waters. The lowest was given outer waters, as were any close second and any likely form with one or two more bound waters, which may last only among outer ones. The lowest of those was then taken, by that method and the potential's vibrations, or by DFT's own where those were in doubt. It's used in every method. The model with no outer waters uses the form from which that cluster was begun, which needn't be its own lowest. Except under its clusters, a species is described below as it is with no outer waters.", "outer_waters": "The learned potential searched about 250 arrangements of the outer waters on that form, and B3LYP-D4 relaxed the whole of the likeliest cluster in which the solute keeps its protons and ligands. Its vibrations are from one-sided differences of DFT's forces, less the potential's estimate of their anharmonic error. A solute X has the chemical potential of X(H₂O)₁₂, less that of (H₂O)₁₂ at a twelfth of the liquid's concentration. One minimum so stands for the liquid's many arrangements. Bound waters may come off as it relaxes, which leaves more than 12 outer ones, and those further ones are subtracted at water's own chemical potential. The solute's conformation isn't searched again among the waters, so it may keep an inner hydrogen bond that they would really open. A free ligand, or an ion with only water's ligands, usually has the mean of two or three independent searches. Any CCSD(T) value with outer waters is ωB97M-V's, plus what CCSD(T) changes in the reaction without them, in which each proton is for this counted as H₃O⁺ less H₂O. There is none if a species has another form among the waters.", "free_energies": "All methods share the terms for nuclear motion: a rigid rotor with B3LYP-D4's unscaled harmonic vibrations, from differences of its forces, with Grimme's free-rotor entropy for modes under about 100 cm⁻¹. Small imaginary wavenumbers, which waters' nearly free turns often give, count as real. The terms include the spin's multiplicity and the symmetry number, which for a complex and its clusters is that of its donors on the nearest ideal polyhedron, halved if it's chiral and its ligand isn't. A linear complex has the whole molecule's, if that is larger. Other forms, conformers and orbital degeneracy aren't counted. Solutes are at 1 mol/L, and water is the pure liquid.", "stand_ins": "So it searched again, with a closed-shell element standing in for the centre, for the forms and outer waters of [Ta(O₂)(OH)₄(H₂O)]⁻, and for the forms and outer waters of [Ta(O₂)₂(OH)₂(H₂O)]⁻. DFT relaxed both results with the real element, and the second was taken if it was clearly lower or a new form.", "energies": "Final energies are single points by PySCF, in the def2-TZVPD basis with density fitting, in SMD's continuum of water at 25 °C, with SMD18's radii for Br and I and at least 2 Å for each metal. Elements past Kr have def2's scalar-relativistic core potentials, and there is no other relativity, no spin–orbit coupling and no counterpoise correction. The second continuum is C-PCM, with 1.2 times the van der Waals radii (1.32 Å for H, and at least 2.4 Å for metals) and no surface tensions. The values in a vacuum are on the same structures. There most ions with two or more negative charges don't bind their last electrons, which only the basis holds in. CCSD(T) is a composite estimate of its basis limit in a vacuum, with ωB97M-V's solvation energy added: Hartree–Fock in quadruple zeta, MP2's correlation extrapolated from triple and quadruple zeta (both by PySCF), and Psi4's DLPNO-CCSD(T) less its local MP2 in triple zeta, with its normal cut-offs, but for a tight one on pairs and looser ones on triples. The bases are jun-cc-pV(n+d)Z for H, B to F and Al to Cl, cc-pwCVnZ for the d block, and aug-cc-pwCVnZ less its highest diffuse shell for the heavier p block, with core potentials from Cu on. The d block's outer cores and the heavier p block's d shells are correlated, and other cores are frozen. On 14 small reactions of ours, the local approximation was 0.014 eV (0.6% of their mean size) from canonical CCSD(T) on average, and at most 0.04 eV (3%), and bound every complex a little too weakly. The local approximation can err more for a metal's oxo ions than for other species. On seven such reactions it was within 0.04 eV of canonical CCSD(T) for four, and off by 1.0, 2.2 and 2.3 powers of ten for the rest, the last being for HMnO₄'s pKa with no outer waters, which it puts at −2.0 against the canonical −4.3 (about 50% off).", "water": "With outer waters, a water molecule's chemical potential is the step from (H₂O)₁₂ to (H₂O)₁₃, by the means of about 16 searches of each. Without them, it's that of one molecule in the continuum, at 55.34 mol/L.", "properties": "Charges, spins and Wiberg's bond orders are of ωB97M-V's orbitals in SMD, in intrinsic atomic orbitals that are built on the free atoms' Hartree–Fock orbitals. The frontier levels are that calculation's too, where the lowest empty one is often a diffuse state, and the dipole is about the centre of mass.", "tests": "Of 464 species that were searched again with twice the starts, 13 came out over 14 kJ/mol lower with outer waters, which is 2.5 powers of ten in a constant, and 13 as much higher. The largest fall was 25 kJ/mol. Of 925 searches of outer waters on ions that had several, 1 ended over 25 kJ/mol above their middle one, or the lower of two. Such a stray is left out, but wouldn't be noticed in a complex with a ligand, which nearly always has only one. In 189 reactions with no outer waters, ωB97M-V/def2-QZVPPD was 2.9 kJ/mol from the main method on average (4.2% of their free energies' mean size). In 189 reactions with no outer waters, ωB97M-V by Psi4 was 0.9 kJ/mol from the main method on average (1.3% of their free energies' mean size).", "runs": "The runs below include those on rival forms, whose warnings needn't apply to the forms that are used."}, "results": [{"model": "with 12 outer waters", "equation": "[Ta(O₂)(OH)₄(H₂O)]⁻ + H₂O₂ ⇌ [Ta(O₂)₂(OH)₂(H₂O)]⁻ + 2 H₂O", "known_error": "We found too few measured constants of this sort to check it. As a rough guide, this is the check of our binding constants. Against 553 binding constants that were measured, or follow from measured constants, ωB97M-V's values with 12 outer waters were 2.5 powers of ten off on average (50% of their mean size), with a mean error of +1.8.", "scatter": "Independent searches of one solute's outer waters scatter by about 6 kJ/mol, which here is a standard deviation of about 1.5 in the value.", "log₁₀ K of exchange": {"ωB97M-V": 5.6, "PBE0-D3(BJ)": 6.6, "r²SCAN-D4": 6.5, "CCSD(T)": 8.3}, "agreement": "The 4 methods agree in sign, and span 2.7, or 48% of ωB97M-V's value. They share the structures and the model of the water, whose errors aren't in that spread."}, {"model": "with no outer waters", "equation": "[Ta(O₂)(OH)₄(H₂O)]⁻ + H₂O₂ ⇌ [Ta(O₂)₂(OH)₂(H₂O)]⁻ + 2 H₂O", "known_error": "We found too few measured constants of this sort to check it. As a rough guide, this is the check of our binding constants. Against 553 binding constants that were measured, or follow from measured constants, ωB97M-V's values with no outer waters were 9.3 powers of ten off on average (185% of their mean size), with a mean error of +9.3.", "log₁₀ K of exchange": {"ωB97M-V": 5.9, "PBE0-D3(BJ)": 6.7, "r²SCAN-D4": 7.1, "LC-ωPBE-D3(BJ)": 5.9, "CCSD(T)": 8.6}, "agreement": "The 5 methods agree in sign, and span 2.7, or 46% of ωB97M-V's value. They share the structures and the model of the water, whose errors aren't in that spread.", "in_another_continuum": {"ωB97M-V in C-PCM": 6.0}}], "free_energy's_parts_kJ_per_mol": {"ωB97M-V energy in a vacuum": -40.5, "ωB97M-V SMD solvation": 26.2, "B3LYP-D4 nuclear motion, with spin and symmetry": -19.3, "total with no outer waters": -33.5, "ωB97M-V change to the model with outer waters": 1.5, "total with 12 outer waters": -32.0}, "species": [{"species": "[Ta(O₂)(OH)₄(H₂O)]⁻", "spin": "singlet", "coordination_number": 7, "shape": "distorted pentagonal bipyramidal", "opposite_each_other": ["H₂O and OH", "O of O₂ and OH", "O of O₂ and OH", "OH and OH"], "bonds_to_the_centre": [{"donor": "O of O₂", "B3LYP-D4_lengths_Å": [2.01, 2.013], "ωB97M-V_bond_orders": [0.69, 0.68]}, {"donor": "OH", "B3LYP-D4_lengths_Å": [2.001, 2.003, 2.004, 2.038], "ωB97M-V_bond_orders": [0.76, 0.73, 0.73, 0.68]}, {"donor": "H₂O", "B3LYP-D4_lengths_Å": [2.335], "ωB97M-V_bond_orders": [0.26]}], "ωB97M-V_charges_e": {"Ta": 1.93, "O₂": -1.06, "OH, on average": -0.51, "H₂O": 0.17}, "most_positive_proton": {"on": "O", "ωB97M-V_charge_e": 0.433, "B3LYP-D4_bond_length_Å": 0.972}, "ωB97M-V_levels_eV": {"highest filled": -9.012, "lowest empty": 0.773}, "ωB97M-V_dipole_D": 14.29, "ωB97M-V_SMD_solvation_energy_kJ_per_mol": -387.9, "CCSD_T1_diagnostic": 0.0193, "B3LYP-D4_zero_point_energy_kJ_per_mol": 213.4, "symmetry_number": 1, "searched": {"relaxations by the learned potential": 792, "constitutions ranked by DFT": 90, "forms that DFT began to relax": 19}, "other_forms": [{"form": "[Ta(O₂)(OH)₄]⁻", "spin": "singlet", "shape": "trigonal prismatic", "donors": {"O of O₂": 2, "OH": 4}, "free_energy_above_it_with_no_outer_waters_kJ_per_mol": {"ωB97M-V": -2.6, "PBE0-D3(BJ)": -9.4, "r²SCAN-D4": -3.7, "LC-ωPBE-D3(BJ)": -6.0}}, {"form": "[TaO(O₂)(OH)₂(H₂O)]⁻", "spin": "singlet", "shape": "octahedral", "donors": {"O of O₂": 2, "OH": 2, "O": 1, "H₂O": 1}, "free_energy_above_it_with_no_outer_waters_kJ_per_mol": {"ωB97M-V": 10.4, "PBE0-D3(BJ)": 3.2, "r²SCAN-D4": 11.6, "LC-ωPBE-D3(BJ)": 9.8}}], "forms_compared_with_outer_waters": {"about": "Each is from its own search, and as DFT left it. Their free energies are by ωB97M-V and the learned potential's vibrations, and are unsure by about 10 kJ/mol. ", "forms": [{"form": "[Ta(O₂)(OH)₄(H₂O)]⁻", "spin": "singlet", "shape": "pentagonal bipyramidal", "donors": {"O of O₂": 2, "OH": 4, "H₂O": 1}, "free_energy_kJ_per_mol": 0}, {"form": "[Ta(O₂)(OH)₄]⁻", "spin": "singlet", "shape": "trigonal prismatic", "donors": {"O of O₂": 2, "OH": 4}, "free_energy_kJ_per_mol": 17}]}, "its_clusters_with_outer_waters": [{"hydrogen_bonds_given_to_the_outer_waters": 5, "hydrogen_bonds_taken_from_them": 7, "ωB97M-V_charge_on_them_e": -0.28, "B3LYP-D4_bonds_to_the_centre_Å": {"O of O₂": [2.0, 2.01], "OH": [1.984, 2.002, 2.033, 2.09], "H₂O": [2.252]}, "ωB97M-V_chemical_potential_less_that_with_no_outer_waters_kJ_per_mol": -9.2}]}, {"species": "H₂O₂", "spin": "singlet", "the_ligands'_movable_protons_are_on": {"O": 2}, "most_positive_proton": {"on": "O", "ωB97M-V_charge_e": 0.427, "B3LYP-D4_bond_length_Å": 0.975}, "ωB97M-V_most_negative_donor's_charge_e": -0.43, "ωB97M-V_levels_eV": {"highest filled": -11.226, "lowest empty": 1.436}, "ωB97M-V_dipole_D": 2.77, "ωB97M-V_SMD_solvation_energy_kJ_per_mol": -37.8, "CCSD_T1_diagnostic": 0.012, "B3LYP-D4_zero_point_energy_kJ_per_mol": 68.7, "symmetry_number": 2, "searched": {"relaxations by the learned potential": 88, "constitutions ranked by DFT": 1, "forms that DFT began to relax": 1}, "its_clusters_with_outer_waters": [{"hydrogen_bonds_given_to_the_outer_waters": 2, "hydrogen_bonds_taken_from_them": 3, "ωB97M-V_charge_on_them_e": 0.06, "ωB97M-V_chemical_potential_less_that_with_no_outer_waters_kJ_per_mol": 17.4}, {"hydrogen_bonds_given_to_the_outer_waters": 2, "hydrogen_bonds_taken_from_them": 3, "ωB97M-V_charge_on_them_e": 0.05, "ωB97M-V_chemical_potential_less_that_with_no_outer_waters_kJ_per_mol": 14.0}, {"hydrogen_bonds_given_to_the_outer_waters": 2, "hydrogen_bonds_taken_from_them": 3, "ωB97M-V_charge_on_them_e": 0.04, "ωB97M-V_chemical_potential_less_that_with_no_outer_waters_kJ_per_mol": 11.1}]}, {"species": "[Ta(O₂)₂(OH)₂(H₂O)]⁻", "spin": "singlet", "coordination_number": 7, "shape": "distorted pentagonal bipyramidal", "opposite_each_other": ["H₂O and OH", "O of O₂ and O of O₂"], "bonds_to_the_centre": [{"donor": "O of O₂", "B3LYP-D4_lengths_Å": [1.994, 2.0, 2.012, 2.015], "ωB97M-V_bond_orders": [0.69, 0.68, 0.65, 0.65]}, {"donor": "OH", "B3LYP-D4_lengths_Å": [1.936, 1.997], "ωB97M-V_bond_orders": [0.9, 0.73]}, {"donor": "H₂O", "B3LYP-D4_lengths_Å": [2.343], "ωB97M-V_bond_orders": [0.25]}], "ωB97M-V_charges_e": {"Ta": 1.92, "O₂, on average": -1.09, "OH, on average": -0.45, "H₂O": 0.16}, "most_positive_proton": {"on": "O", "ωB97M-V_charge_e": 0.435, "B3LYP-D4_bond_length_Å": 0.971}, "ωB97M-V_levels_eV": {"highest filled": -9.11, "lowest empty": 0.859}, "ωB97M-V_dipole_D": 7.53, "ωB97M-V_SMD_solvation_energy_kJ_per_mol": -337.9, "CCSD_T1_diagnostic": 0.0203, "B3LYP-D4_zero_point_energy_kJ_per_mol": 158.7, "symmetry_number": 1, "searched": {"relaxations by the learned potential": 1056, "constitutions ranked by DFT": 129, "forms that DFT began to relax": 29}, "other_forms": [{"form": "[Ta(O₂)₂(OH)₂(H₂O)₂]⁻", "spin": "singlet", "shape": "dodecahedral", "donors": {"O of O₂": 4, "H₂O": 2, "OH": 2}, "free_energy_above_it_with_no_outer_waters_kJ_per_mol": {"ωB97M-V": 23.4, "PBE0-D3(BJ)": 28.6, "r²SCAN-D4": 22.1, "LC-ωPBE-D3(BJ)": 28.0}}, {"form": "[Ta(O₂)₂(OH)₂]⁻", "spin": "singlet", "shape": "trigonal prismatic", "donors": {"O of O₂": 4, "OH": 2}, "free_energy_above_it_with_no_outer_waters_kJ_per_mol": {"ωB97M-V": 9.3, "PBE0-D3(BJ)": 1.1, "r²SCAN-D4": 8.3, "LC-ωPBE-D3(BJ)": 6.1}}], "B3LYP-D4_harmonic_wavenumbers_cm⁻¹": "86 126 135 159 162 166 196 208 216 229 237 277 311 421 492 507 517 527 549 581 585 637 694 866 883 1573 3750 3805 3809 3825", "B3LYP-D4_atoms_Å": "Ta 0.000 0.000 0.000; O 1.503 -0.879 1.008; O 0.901 0.265 1.759; O -0.835 1.815 0.091; O -0.898 1.256 -1.294; O -1.512 -1.013 0.658; O 0.372 -1.173 -1.574; O 1.833 1.252 -0.750; H -1.845 -1.790 0.183; H 0.999 -1.897 -1.434; H 1.744 1.578 -1.660; H 2.679 0.777 -0.720", "its_clusters_with_outer_waters": [{"hydrogen_bonds_given_to_the_outer_waters": 4, "hydrogen_bonds_taken_from_them": 7, "ωB97M-V_charge_on_them_e": -0.16, "B3LYP-D4_bonds_to_the_centre_Å": {"O of O₂": [1.995, 2.011, 2.025, 2.03], "OH": [1.945, 2.006], "H₂O": [2.229]}, "ωB97M-V_chemical_potential_less_that_with_no_outer_waters_kJ_per_mol": -11.6}], "the_first_cluster's_B3LYP-D4_atoms_Å": "Ta 0.000 0.000 0.000; O 1.619 -0.994 0.715; O 0.915 -0.198 1.762; O -1.104 1.533 0.688; O -1.270 1.370 -0.781; O -1.328 -1.381 0.337; O 0.325 -0.644 -1.872; O 1.537 1.546 -0.466; H -1.720 -1.816 -0.455; H 1.195 -1.062 -2.080; H 1.267 2.269 -1.092; H 2.427 1.233 -0.776; O -0.195 1.317 -3.697; H 0.007 0.574 -3.069; H 0.304 1.112 -4.502; O -0.191 4.134 0.396; H 0.039 4.055 -0.551; H -0.529 3.235 0.618; O -2.092 -2.021 -2.305; H -2.694 -1.244 -2.254; H -1.200 -1.615 -2.367; O 2.741 1.683 2.751; H 2.575 2.560 2.333; H 2.019 1.102 2.420; O 3.958 0.643 -1.241; H 4.616 1.262 -1.591; H 4.256 0.391 -0.328; O 2.850 -1.609 -2.393; H 3.347 -0.819 -2.078; H 3.061 -1.682 -3.336; O 5.849 -1.937 2.640; H 6.654 -1.978 2.103; H 5.257 -1.314 2.154; O 0.720 3.411 -2.233; H 0.377 2.726 -2.868; H 1.442 3.865 -2.692; O 2.267 4.193 1.635; H 1.388 4.186 1.177; H 2.911 4.357 0.930; O 4.170 -0.206 1.303; H 3.893 0.563 1.855; H 3.300 -0.627 1.089; O -3.574 0.299 -1.799; H -3.804 0.866 -2.550; H -2.795 0.738 -1.377; O -3.431 -0.596 1.981; H -3.396 0.372 1.966; H -2.680 -0.870 1.406"}], "run_times": ["a search by a learned potential (OrbMol-v2, with a cheap continuum), with single points by B3LYP-D4 in C-PCM water in PySCF, 4 runs (3 to 18 atoms): 18 to 181 s each on 8 vCPUs (AMD EPYC, Intel Xeon).", "relaxation of the likeliest forms by B3LYP-D4 in C-PCM water, in PySCF, 11 runs (11 to 15 atoms): 55 to 553 s each on 8 vCPUs (AMD EPYC, Intel Xeon).", "a search by a learned potential (OrbMol-v2, with a cheap continuum), with single points and forces by B3LYP-D4 in C-PCM water in PySCF, 4 runs (17 to 18 atoms): 308 to 568 s each on 8 vCPUs (AMD EPYC, Intel Xeon).", "a search by a learned potential (OrbMol-v2, with a cheap continuum and a closed-shell stand-in for the centre), with single points by B3LYP-D4 in C-PCM water in PySCF, 2 runs (17 to 18 atoms): 91 to 184 s each on 8 vCPUs (AMD EPYC, Intel Xeon).", "a search by a learned potential (OrbMol-v2, with a cheap continuum and a closed-shell stand-in for the centre), with single points and forces by B3LYP-D4 in C-PCM water in PySCF, 4 runs (17 to 18 atoms): 144 to 659 s each on 8 vCPUs (AMD EPYC, Intel Xeon).", "relaxation of the likeliest forms by B3LYP-D4 in C-PCM water, in PySCF, 2 runs (3 to 4 atoms): 17 to 22 s each on 4 vCPUs (AMD EPYC).", "vibrations by B3LYP-D4 in C-PCM water, in PySCF, 5 runs (3 to 11 atoms): 5 to 292 s each on 4 vCPUs (AMD EPYC, Intel Xeon).", "def2-TZVPD single points in PySCF, in four functionals in SMD water, and in ωB97M-V also in C-PCM and a vacuum, 21 runs (3 to 15 atoms): 11 to 450 s each on 4 vCPUs (AMD EPYC, Intel Xeon).", "vibrations by B3LYP-D4 in C-PCM water, in PySCF, 3 runs (12 to 15 atoms): 129 to 261 s each on 16 vCPUs (AMD EPYC).", "a search of outer waters by a learned potential (OrbMol-v2, with a cheap continuum), 6 runs (40 to 50 atoms): 566 to 1,144 s each on 32 vCPUs (AMD EPYC, Intel Xeon).", "relaxation with outer waters by B3LYP-D4 in C-PCM water, in PySCF, 9 runs (40 to 50 atoms): 251 to 1,316 s each on 16 vCPUs (AMD EPYC, Intel Xeon).", "a search of outer waters by a learned potential (OrbMol-v2, with a cheap continuum), with a closed-shell stand-in for the centre, 3 runs (47 to 50 atoms): 1,061 to 1,834 s each on 32 vCPUs (AMD EPYC).", "def2-TZVPD single points in PySCF, in three functionals in SMD water, 3 runs (47 to 50 atoms): 941 to 1,060 s each on 16 vCPUs (AMD EPYC, Intel Xeon).", "vibrations with outer waters by B3LYP-D4 in C-PCM water, in PySCF, 7 runs (40 to 50 atoms): 796 to 1,822 s each on 32 vCPUs (AMD EPYC).", "def2-TZVPD single points in PySCF, in three functionals in SMD water, 3 runs (40 atoms): 822 to 1,223 s each on 8 vCPUs (AMD EPYC)."]}